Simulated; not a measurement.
{"formula": "K2CuTaSe4", "space_group": "Fddd", "property": "dielectric response", "method": {"name": "r²SCAN perturbation theory for the field, and r²SCAN+rVV10 finite displacements for the vibrations, at 0 K", "program": "dft", "known_error": "In our tests against measurements, in r²SCAN, electronic permittivities under 5, in transition metals' compounds, were typically 10% off (4 crystals), and static ones under 20 were 4% off (85, mostly measured at room temperature)."}, "notes": ["Our six compounds of Cu had electronic permittivities 15 to 38% too high.", "The indices and the reflectance, at normal incidence, hold well below the gap and above the vibrations, and the polarisability is by Clausius and Mossotti's relation. A single permittivity is a mean over directions, and the single index and the reflectance follow from the mean electronic permittivity. The principal indices are listed lowest first, and the birefringence is their spread.", "Tensors have x along a and y in the plane of a and b, and a Born tensor is that of the atom at its site's listed position, with a row for each direction of the field.", "The listed frequencies are harmonic, at Γ and transverse, with each degenerate set given once. Stability away from Γ wasn't calculated.", "The values leave out spin–orbit coupling.", "The remaining notes are on the crystal's structure and ground state.", "r²SCAN+rVV10 puts Cu's and Ag's filled d levels too high, so such a compound's gap is typically 0.6 to 1.1 eV too narrow, and can close."], "structure": {"origin_choice": 2, "cell": {"a": 5.704, "b": 13.408, "c": 23.821}, "sites": [["K", "16g", 0.125, 0.125, 0.445], ["Cu", "8a", 0.125, 0.125, 0.125], ["Ta", "8b", 0.125, 0.125, 0.625], ["Se", "32h", 0.1192, 0.271, 0.9328]], "relaxed_in": "r²SCAN+rVV10", "starting_structure": "a measured one from the Crystallography Open Database"}, "values": {"static_permittivity": 7.7, "electronic_permittivity": 4.73, "ionic_permittivity": 2.98, "refractive_index": 2.17, "principal_refractive_indices": [2.026, 2.11, 2.371], "birefringence": 0.346, "reflectance_below_the_gap": 0.137, "electronic_polarisability_Å3_per_formula_unit": 30.1, "static_permittivity_tensor": [[8.21, 0, 0], [0, 7.68, 0], [0, 0, 7.22]], "electronic_permittivity_tensor": [[5.62, 0, 0], [0, 4.45, 0], [0, 0, 4.1]], "born_charges_e": [{"site": "K", "mean": 1.27, "tensor": [[1.2, -0.04, 0], [0.01, 1.36, 0], [0, 0, 1.25]]}, {"site": "Cu", "mean": 0.27, "tensor": [[-0.01, 0, 0], [0, 0.4, 0], [0, 0, 0.41]]}, {"site": "Ta", "mean": 2.09, "tensor": [[3.7, 0, 0], [0, 1.55, 0], [0, 0, 1.01]]}, {"site": "Se", "mean": -1.22, "tensor": [[-1.52, 0.88, -0.74], [0.41, -1.17, 0.74], [-0.23, 0.58, -0.98]]}], "infrared_active_frequencies_cm-1": [29, 66, 73, 81, 84, 93, 98, 99, 101, 103, 136, 159, 164, 177, 282, 285, 288], "permittivity_that_each_adds": [0.0, 0.19, 0.2, 0.27, 0.76, 0.51, 0.31, 0.01, 0.01, 0.27, 0.0, 0.02, 0.01, 0.07, 0.21, 0.09, 0.05], "other_optical_frequencies_cm-1": [21, 23, 38, 51, 74, 79, 82, 83, 88, 89, 100, 101, 108, 109, 110, 111, 115, 140, 157, 158, 160, 163, 176, 259, 263, 287, 291, 295], "highest_polar_longitudinal_frequency_cm-1": 298}, "ground_state": {"method": "r²SCAN+rVV10", "program": "dft", "energy_above_hull_meV_per_atom": 0, "magnetic_order": "none"}, "notes_on_the_results": {"notes": ["Of the 2.98 that the ions add to the mean permittivity, 0.76 comes from the vibration at 84 cm⁻¹ (kinetic energy 70% K, 15% Se and 13% Ta), 0.51 from that at 93 cm⁻¹ (66% K and 26% Se) and 0.31 from that at 98 cm⁻¹ (90% K). The lowest vibration that adds 0.1 or more is at 66 cm⁻¹ (48% Se, 30% K and 21% Cu), and adds 0.19. The polar vibrations' mean frequency, weighted by what each adds and taken over inverse squares, is 92 cm⁻¹.", "The lowest optical vibration's kinetic energy is 54% Se, 29% Ta and 13% Cu, and the highest one's 63% Se and 34% Ta.", "The structure's symmetry forbids piezoelectricity."]}, "run_times": {"this_property": ["r²SCAN+rVV10 finite-difference Γ-point phonons with their ground state (16 atoms, 40 k-points): 1.8 min on 16 vCPUs (AMD EPYC).", "r²SCAN DFPT permittivity and Born charges with their ground state (16 atoms, 40 k-points, further k-points of its own for the field's response): 21 s on 16 vCPUs (AMD EPYC).", "Together these used 34 vCPU-minutes."]}}